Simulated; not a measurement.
{"material": "amorphous SiO₂/largely crystalline HfO₂ with an oxide layer of 75% Al and 25% P", "family": "dipole layers between amorphous silica and largely crystalline hafnia", "design": {"dopant": "Al", "codopant": "P", "share": 25}, "added_cations_1e14_per_cm2": {"Al": 5.44, "P": 1.81}, "method": "Learned potentials made this structure. NEP89 quenched the two films, and PET-MAD relaxed them, and then, with every mass set to 25 u, melted the middle of the stack at 5000 K, held it at 3200 K for 4.5 ps, cooled it to 1400 K in 9 ps and then to 100 K, and relaxed it. r²SCAN at 500 eV (PAW, Γ point, dipole correction) then relaxed it for up to 12 steps, towards 0.12 eV/Å. Atoms tagged 0 stayed where the potentials put them, and those tagged 2 moved as one body. The undoped stacks' and crystalline oxides' values were calculated beforehand in the DFT code, with the same PAW files. A threshold shift is the vacuum step of a blank, which is the same stack with a layer of HfO₂, less this stack's. In trials with P alone, no chain of bonds joined the silica to the hafnia in 3 of 16 cells. The shift of such a cell is that of two separate faces with the oxide between them, and not of a bonded gate stack.", "check_against_measurements": "This method missed its check: for six elements, differences between mean shifts were 0.32 V off, where 0.25 was allowed and predicting no change gives 0.44. That supports a large change's direction, and not its size. The other quantities are unchecked. Measured with Al alone, in other stacks: +40 mV for each 10¹⁴/cm² (Suarez-Segovia et al., IEEE Electron Device Letters), and +0.12 V for 0.56 nm of its oxide (Zheng et al., IEEE Transactions on Electron Devices, 2022). No measured shift was compared for P.", "limits": "There is no silicon channel, gate metal or fixed charge, and the layer was put at the interface by hand. The potentials have no explicit long-range electrostatics. PET-MAD's energies favour large dipoles more than r²SCAN's do, so it probably exaggerates differences between layers. The slab's free faces can set its gap. The melt's height is fixed by an assumed volume for each oxide, which the added thickness mostly repeats.", "note": "This is one small glass. Its step scatters from glass to glass by 0.6 to 1.2 V, depending on the layer, so only the mean of many is a prediction. A state's shares are as the DFT code divides it among the atoms, and another division would give other shares.", "zero_of_the_shifts": "The blank only adds HfO₂ to HfO₂, which should shift nothing, yet its vacuum step lies 0.26 ± 0.05 V from that of the stack with no layer, for an unknown cause. So the zero of these shifts is unsure by about that much, and those from the blank were mostly more negative than the measured ones.", "threshold_shift_of_all_cells_V": {"mean": 0.041, "standard_error": 0.094, "cells": 127, "mean_from_the_stack_with_no_layer": 0.302}, "r2SCAN": {"vacuum_step_hafnia_less_silica_eV": -1.446, "slab_gap_eV": 4.383, "highest_filled_state_shares": {"O": 0.94, "Si": 0.06, "Hf": 0.0, "Al": 0.0, "P": 0.0}, "lowest_empty_state_shares": {"O": 0.4, "Si": 0.0, "Hf": 0.6, "Al": 0.0, "P": 0.0}, "threshold_shift_V": -0.146, "largest_force_left_eV_per_angstrom": 0.063, "dopants": {"Al": {"effective_coordination_number": 4.36, "oxygen_bond_angstrom": 1.808, "share_of_its_oxygens_on_Si": 0.19, "share_of_its_oxygens_on_Hf": 0.67}, "P": {"effective_coordination_number": 3.96, "oxygen_bond_angstrom": 1.533, "share_of_its_oxygens_on_Si": 0.0, "share_of_its_oxygens_on_Hf": 0.62}}, "Si_O_Si_bridges": 43, "oxygens_on_one_Si": 9, "O_O_bonds": 0}, "structure_from_the_learned_potentials": {"cell_angstrom": [10.5, 10.5, 29.0], "elements": "O O O Si O Si O Si O O O Si Si O Si O Si O O Si O O O Si Si O O O Si Si O Si O Si O Si O Si O Si O O Si O Si O O O O Si O O O O O O O O O O Si O Si O Si O O O O O Si O O O O O Hf O Hf Hf Hf Hf O O O O Hf O O Hf O O Hf O O Hf O O Hf O O O Hf O O O O Hf O Hf Hf O O O Hf O Hf O Hf O Hf O O Hf O O O O O O O O O O Hf Hf O Hf O Hf O O Hf O Al O O Al O O O O O Al O P O Al O P O Al O O O Al", "tags": "0001011001011100000101101101110001101010100110110100101011000011010100011111211122112121222222122211211121212212221112121112222121121121221221121111111111111111111111", "positions_angstrom": [[5.747, 2.725, 7.746], [1.735, 3.892, 5.778], [0.318, 4.396, 7.924], [6.543, 2.746, 9.208], [6.294, 5.914, 7.606], [5.399, 3.149, 12.121], [9.915, 5.084, 10.478], [0.259, 4.372, 6.297], [9.318, 0.576, 5.516], [8.001, 7.024, 12.558], [5.131, 6.697, 5.51], [1.13, 8.717, 12.096], [0.28, 5.3, 9.249], [1.464, 2.23, 11.662], [8.843, 1.992, 6.176], [10.344, 5.91, 5.894], [7.461, 5.685, 8.708], [9.013, 8.357, 6.156], [1.593, 8.544, 7.88], [7.102, 7.616, 11.385], [6.5, 4.325, 5.555], [5.998, 0.298, 11.826], [0.266, 7.658, 12.899], [5.953, 2.95, 6.157], [1.782, 7.924, 9.368], [5.525, 7.892, 11.997], [3.918, 0.04, 8.743], [2.565, 4.409, 12.898], [3.893, 5.071, 13.662], [4.356, 9.001, 9.01], [9.634, 3.344, 5.686], [9.035, 6.769, 6.358], [1.346, 0.962, 8.548], [2.501, 2.768, 12.797], [6.635, 2.524, 13.062], [6.416, 5.857, 5.977], [0.808, 8.488, 10.494], [2.049, 9.017, 6.397], [7.064, 1.194, 9.574], [10.226, 0.905, 8.579], [7.113, 6.588, 10.053], [4.352, 7.884, 7.849], [3.193, 3.701, 6.506], [1.509, 6.328, 9.154], [4.219, 8.13, 12.991], [0.735, 9.336, 5.54], [3.256, 8.282, 9.95], [5.165, 4.647, 12.694], [9.304, 1.963, 7.745], [6.708, 10.303, 10.455], [8.743, 6.346, 7.93], [9.842, 10.011, 7.852], [3.931, 6.695, 13.752], [4.4, 3.028, 5.593], [5.826, 9.288, 9.527], [3.531, 5.275, 6.987], [5.661, 3.137, 10.522], [4.034, 2.301, 12.422], [7.236, 1.981, 5.841], [2.794, 10.474, 6.505], [9.833, 9.723, 6.252], [7.792, 6.409, 5.402], [0.195, 1.188, 11.633], [9.527, 1.87, 12.541], [3.943, 6.858, 6.613], [9.981, 1.023, 10.174], [7.516, 4.09, 9.025], [10.038, 6.593, 15.171], [2.828, 7.73, 5.8], [3.059, 2.506, 7.628], [2.815, 0.906, 7.858], [7.74, 9.119, 10.953], [3.879, 5.516, 18.025], [3.856, 2.769, 17.548], [2.506, 0.149, 16.337], [2.736, 8.581, 12.457], [0.432, 5.582, 23.167], [7.599, 7.876, 18.0], [8.623, 2.932, 13.831], [1.01, 1.534, 15.727], [2.183, 8.247, 22.062], [7.431, 5.583, 23.167], [5.498, 9.724, 16.448], [2.449, 0.422, 19.216], [7.432, 6.835, 21.584], [0.085, 10.297, 18.399], [9.181, 8.246, 22.065], [5.69, 2.788, 20.009], [7.429, 4.111, 21.779], [5.678, 2.996, 22.069], [0.43, 9.362, 21.78], [9.18, 4.435, 23.594], [7.432, 0.331, 23.173], [7.429, 1.585, 21.592], [2.096, 2.098, 14.223], [0.431, 0.33, 23.174], [5.686, 9.684, 23.595], [2.181, 4.433, 23.597], [2.334, 4.268, 18.025], [2.219, 2.933, 19.836], [7.434, 9.364, 21.776], [3.942, 8.583, 18.292], [7.571, 6.546, 19.454], [9.154, 4.827, 13.79], [5.676, 1.627, 23.546], [3.912, 4.29, 15.072], [2.179, 6.875, 23.535], [0.237, 6.661, 19.548], [5.681, 6.878, 23.537], [3.93, 5.583, 23.165], [0.606, 1.527, 19.343], [3.928, 4.11, 21.777], [9.179, 9.682, 23.598], [9.183, 1.625, 23.546], [6.197, 0.47, 13.768], [0.02, 7.805, 17.82], [5.979, 9.191, 18.229], [2.178, 1.623, 23.548], [1.958, 9.254, 17.983], [5.678, 4.437, 23.591], [3.993, 1.751, 19.382], [5.696, 7.628, 19.86], [2.109, 8.04, 16.397], [2.179, 2.993, 22.072], [0.431, 6.834, 21.582], [3.931, 6.836, 21.582], [2.184, 9.681, 23.593], [7.806, 10.239, 18.92], [9.183, 6.876, 23.539], [5.443, 0.41, 19.155], [1.999, 8.081, 19.835], [0.431, 1.583, 21.59], [1.899, 5.544, 19.505], [8.574, 9.743, 16.547], [9.179, 2.995, 22.071], [3.724, 6.911, 19.387], [3.928, 1.584, 21.59], [5.684, 8.247, 22.063], [9.186, 8.091, 19.966], [3.933, 0.33, 23.173], [3.936, 9.363, 21.779], [9.266, 2.276, 19.912], [7.352, 1.58, 19.49], [0.431, 4.11, 21.78], [9.082, 9.104, 18.26], [7.838, 9.714, 14.122], [8.522, 4.708, 16.648], [9.459, 6.615, 13.412], [1.019, 2.462, 17.552], [0.94, 5.23, 16.765], [4.849, 1.398, 15.108], [9.233, 5.452, 19.529], [6.74, 5.04, 18.34], [0.748, 7.019, 16.352], [0.689, 10.288, 12.281], [8.635, 10.446, 15.231], [10.124, 0.258, 14.963], [4.093, 10.291, 15.6], [4.606, 9.453, 13.994], [7.28, 4.083, 17.267], [7.578, 2.701, 17.859], [9.954, 4.814, 15.628], [7.852, 1.339, 15.091], [6.282, 3.805, 16.134], [10.133, 3.034, 15.253], [4.712, 3.012, 15.957]]}, "structure_after_r2SCAN": {"cell_angstrom": [10.5, 10.5, 29.0], "elements": "O O O Si O Si O Si O O O Si Si O Si O Si O O Si O O O Si Si O O O Si Si O Si O Si O Si O Si O Si O O Si O Si O O O O Si O O O O O O O O O O Si O Si O Si O O O O O Si O O O O O Hf O Hf Hf Hf Hf O O O O Hf O O Hf O O Hf O O Hf O O Hf O O O Hf O O O O Hf O Hf Hf O O O Hf O Hf O Hf O Hf O O Hf O O O O O O O O O O Hf Hf O Hf O Hf O O Hf O Al O O Al O O O O O Al O P O Al O P O Al O O O Al", "tags": "0001011001011100000101101101110001101010100110110100101011000011010100011111211122112121222222122211211121212212221112121112222121121121221221121111111111111111111111", "positions_angstrom": [[5.747, 2.725, 7.746], [1.735, 3.892, 5.778], [0.318, 4.396, 7.924], [6.546, 2.755, 9.182], [6.294, 5.914, 7.606], [5.271, 3.188, 11.999], [9.81, 5.15, 10.422], [0.259, 4.372, 6.297], [9.318, 0.576, 5.516], [7.822, 7.037, 12.513], [5.131, 6.697, 5.51], [1.009, 8.793, 12.0], [0.227, 5.335, 9.225], [1.312, 2.326, 11.502], [8.843, 1.992, 6.176], [10.344, 5.91, 5.894], [7.461, 5.685, 8.708], [9.013, 8.357, 6.156], [1.593, 8.544, 7.88], [6.997, 7.652, 11.306], [6.5, 4.325, 5.555], [5.888, 0.318, 11.68], [0.102, 7.724, 12.731], [5.953, 2.95, 6.157], [1.774, 7.942, 9.361], [5.4, 7.939, 11.837], [3.918, 0.04, 8.743], [2.439, 4.507, 12.686], [3.759, 5.139, 13.486], [4.355, 9.003, 8.993], [9.634, 3.344, 5.686], [9.035, 6.769, 6.358], [1.346, 0.962, 8.548], [2.367, 2.868, 12.61], [6.484, 2.545, 12.936], [6.416, 5.857, 5.977], [0.762, 8.602, 10.39], [2.049, 9.017, 6.397], [7.082, 1.217, 9.532], [10.226, 0.905, 8.579], [7.058, 6.61, 10.005], [4.352, 7.884, 7.849], [3.193, 3.701, 6.506], [1.473, 6.346, 9.188], [4.097, 8.175, 12.83], [0.735, 9.336, 5.54], [3.257, 8.275, 9.936], [5.044, 4.689, 12.559], [9.304, 1.963, 7.745], [6.688, 10.319, 10.366], [8.743, 6.346, 7.93], [9.842, 10.011, 7.852], [3.827, 6.75, 13.597], [4.4, 3.028, 5.593], [5.858, 9.299, 9.4], [3.531, 5.275, 6.987], [5.594, 3.161, 10.425], [3.88, 2.368, 12.227], [7.236, 1.981, 5.841], [2.794, 10.474, 6.505], [9.833, 9.723, 6.252], [7.792, 6.409, 5.402], [0.089, 1.241, 11.576], [9.391, 1.899, 12.448], [3.943, 6.858, 6.613], [9.893, 1.004, 10.137], [7.516, 4.09, 9.025], [9.891, 6.62, 14.954], [2.828, 7.73, 5.8], [3.059, 2.506, 7.628], [2.815, 0.906, 7.858], [7.691, 9.136, 10.909], [3.777, 5.55, 17.697], [3.742, 2.789, 17.263], [2.382, 0.195, 16.076], [2.597, 8.612, 12.358], [0.308, 5.586, 22.817], [7.481, 7.871, 17.663], [8.457, 2.994, 13.682], [0.87, 1.566, 15.494], [2.059, 8.25, 21.712], [7.307, 5.587, 22.817], [5.445, 9.839, 16.115], [2.31, 0.43, 18.914], [7.308, 6.839, 21.233], [-0.049, 10.346, 18.047], [9.057, 8.25, 21.715], [5.566, 2.796, 19.664], [7.306, 4.115, 21.429], [5.554, 2.999, 21.719], [0.306, 9.365, 21.429], [9.056, 4.439, 23.244], [7.309, 0.334, 22.823], [7.305, 1.588, 21.241], [1.96, 2.214, 14.037], [0.307, 0.333, 22.823], [5.562, 9.687, 23.244], [2.057, 4.437, 23.247], [2.241, 4.295, 17.723], [2.11, 2.948, 19.52], [7.31, 9.368, 21.426], [3.834, 8.617, 17.938], [7.452, 6.553, 19.113], [9.09, 4.838, 13.544], [5.552, 1.631, 23.195], [3.722, 4.353, 14.89], [2.056, 6.879, 23.185], [0.131, 6.66, 19.204], [5.557, 6.882, 23.187], [3.806, 5.586, 22.815], [0.483, 1.546, 19.026], [3.804, 4.113, 21.427], [9.055, 9.685, 23.247], [9.059, 1.629, 23.195], [6.086, 0.483, 13.614], [-0.071, 7.849, 17.507], [5.874, 9.208, 17.886], [2.055, 1.627, 23.198], [1.825, 9.277, 17.67], [5.555, 4.441, 23.241], [3.871, 1.743, 19.068], [5.583, 7.653, 19.518], [2.002, 8.085, 16.062], [2.055, 2.996, 21.722], [0.307, 6.838, 21.232], [3.808, 6.839, 21.232], [2.06, 9.684, 23.242], [7.687, 10.247, 18.584], [9.06, 6.88, 23.189], [5.322, 0.414, 18.824], [1.883, 8.097, 19.49], [0.307, 1.586, 21.24], [1.805, 5.561, 19.198], [8.474, 9.67, 16.234], [9.055, 2.998, 21.721], [3.622, 6.945, 19.04], [3.804, 1.588, 21.24], [5.56, 8.25, 21.713], [9.074, 8.099, 19.616], [3.809, 0.334, 22.822], [3.812, 9.366, 21.428], [9.132, 2.288, 19.569], [7.224, 1.588, 19.148], [0.307, 4.113, 21.43], [8.966, 9.109, 17.936], [7.76, 9.754, 13.826], [8.367, 4.756, 16.34], [9.333, 6.636, 13.23], [0.91, 2.518, 17.277], [0.829, 5.271, 16.493], [4.687, 1.463, 14.858], [9.116, 5.47, 19.167], [6.58, 5.058, 18.019], [0.651, 7.056, 16.049], [0.629, 10.368, 12.233], [8.542, 10.443, 14.964], [10.027, 0.266, 14.729], [3.96, 10.359, 15.356], [4.476, 9.508, 13.786], [7.135, 4.112, 16.946], [7.434, 2.726, 17.523], [9.843, 4.843, 15.389], [7.744, 1.325, 14.915], [6.154, 3.834, 15.795], [9.977, 3.05, 15.076], [4.566, 3.056, 15.691]]}, "run_times": ["melt and quench of 2 cells with the learned potential PET-MAD, 64 runs (166 atoms): 2,057 to 5,194 s each on 4 vCPUs (AMD EPYC, Intel Xeon).", "r²SCAN relaxation, 127 runs (166 atoms): 99 to 726 s each on 16 vCPUs (AMD EPYC, Intel Xeon).", "HSE06 single point, 4 runs (166 atoms): 439 to 823 s each on 16 vCPUs (AMD EPYC, Intel Xeon)."]}